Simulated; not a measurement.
{"formula": "Ce3ScO4Br4", "space_group": "Amm2", "property": "relaxed structure and formation energy", "method": {"name": "r²SCAN+rVV10", "program": "dft", "known_error": "On compounds with a large volume per atom in our tests, it missed measured formation enthalpies by 0.06 eV per atom and volumes by 1.7% on average. Its competing phases and elements may have used any of our builds. Put on one zero, their energies agreed within 0.13 meV per atom in nine of ten, but about one magnetic run in fifty ended in another state."}, "notes": ["The hull is built from a list of measured and predicted phases of these elements, in the same method. Most of those were relaxed by a learned potential and then loosely by DFT, which in a few left the potential's cell as it was.", "In our tests the cohesive energies of 22 transition metals missed by 0.4 eV per atom on average, and a compound carries its elements' errors in proportion.", "A label such as Ce1 counts that element's sites, in the structure's order.", "Our list of phases has no other structure of this formula, so none was compared.", "r²SCAN leaves the 4f electron of trivalent Ce at the Fermi level, which can make an insulator a metal. A partly filled 4f shell has several states in r²SCAN, and a calculation can end in one that is up to 0.1 eV per atom above the lowest.", "Its gap is called direct or indirect in the zone of the magnetic cell, which is twice as large as the crystal's primitive cell and folds its bands.", "Beside the open 4f shell of trivalent Ce, Eu or Yb, the gap in r²SCAN+rVV10 usually opens at the 4f levels, and was 4 to 8 times too narrow in our tests on five oxides.", "r²SCAN+rVV10 can choose the wrong magnetic order, or give one to a crystal that really has none.", "The moment on Ce is the spin alone, without the orbital moment, which opposes the spin and is usually larger."], "caution": "Some of these results are doubtful; see the notes after them.", "structure": {"cell": {"a": 3.95, "b": 7.918, "c": 15.575}, "sites": [["Ce", "2a", 0, 0, 0], ["Ce", "4e", 0.5, 0.2493, 0.1623], ["Sc", "2a", 0, 0, 0.5289], ["O", "2b", 0.5, 0, 0.0814], ["O", "2b", 0.5, 0, 0.5828], ["O", "4d", 0, 0.2364, 0.5819], ["Br", "2a", 0, 0, 0.2563], ["Br", "2a", 0, 0, 0.7644], ["Br", "4e", 0.5, 0.2348, 0.4109]], "relaxed_in": "r²SCAN+rVV10", "before_relaxation": {"source": "a calculated one, made by putting other elements into a structure from the Materials Project or the Crystallography Open Database and relaxing it with the learned potential PET-OMat", "space_group": "Amm2", "cell": {"a": 3.942, "b": 7.805, "c": 17.721}, "sites": [["Ce", "2a", 0, 0, 0], ["Ce", "4e", 0.5, 0.2497, 0.1438], ["Sc", "2a", 0, 0, 0.5239], ["O", "2b", 0.5, 0, 0.0732], ["O", "2b", 0.5, 0, 0.5719], ["O", "4d", 0, 0.2396, 0.5735], ["Br", "2a", 0, 0, 0.2358], ["Br", "2a", 0, 0, 0.7371], ["Br", "4e", 0.5, 0.2407, 0.4166]]}}, "values": {"formation_energy_eV_per_atom": -3.147, "energy_above_hull_meV_per_atom": 47, "cohesive_energy_eV_per_atom": 6.03, "band_gap_eV": 0.69, "gap_is_direct": true, "least_direct_gap_eV": 0.69, "density_g_per_cm3": 5.79, "volume_Å3_per_atom": 20.29, "magnetic_order": "antiferromagnetic", "kind_of_order_is_decided_in_this_method": false, "net_moment_μB_per_formula_unit": 0.0, "dimensions_of_bonding": 3, "is_polar": true, "nearest_neighbours_Å": {"Sc–O": 2.05, "Ce–O": 2.34, "Ce–Br": 3.15}, "neighbours": {"Ce1": "4 O (2 at 2.35 and 2 at 2.45 Å) and 5 Br (4 at 3.20 and 1 at 3.67 Å) [1 more Br at 3.99 Å]", "Ce2": "4 O at 2.34 Å, 6 Br (4 at 3.15 to 3.22 and 2 at 3.87 to 3.92 Å), 2 Sc at 3.49 Å and 2 Ce at 3.77 Å", "Sc": "4 O (2 at 2.05 and 2 at 2.15 Å) and 4 Br at 3.28 Å [1 more Br at 3.67 Å]", "O1": "4 Ce (2 at 2.34 and 2 at 2.35 Å)", "O2": "2 Sc at 2.15 Å and 2 Ce at 2.34 Å", "O3": "1 Sc at 2.05 Å and 3 Ce (2 at 2.34 and 1 at 2.45 Å)", "Br1": "4 Ce at 3.15 Å", "Br2": "5 Ce (4 at 3.22 and 1 at 3.67 Å)", "Br3": "4 Ce (2 at 3.20, 1 at 3.87 and 1 at 3.92 Å) and 2 Sc at 3.28 Å"}, "shortest_distances_of_other_pairs_Å": {"Sc–Sc": 3.95}, "lowest_mixture_of_other_formulas": [{"formula": "CeOBr", "space_group": "P4/nmm", "share_of_atoms": 0.625, "formation_energy_eV_per_atom": -3.223, "structure_is_from": "the Materials Project"}, {"formula": "Sc2O3", "space_group": "Ia-3", "share_of_atoms": 0.208, "formation_energy_eV_per_atom": -3.914, "structure_is_from": "the Materials Project"}, {"formula": "CeBr3", "space_group": "P6_3/m", "share_of_atoms": 0.167, "formation_energy_eV_per_atom": -2.185, "structure_is_from": "the Materials Project"}], "energy_above_that_mixture_meV_per_atom": 47}, "notes_on_the_results": {"notes": ["DFT reaches this structure both by itself and after a learned potential has taken the relaxation's first steps. No distortion of lower symmetry was looked for, except any that an order of spins or orbitals brings, so the crystal may be unstable against one.", "The crystal's relaxation moved far from the starting structure.", "Through its 4 O and 5 Br, Ce1 shares faces with 6 Ce and 2 Sc, edges with 4 Ce, and corners with 4 Sc. Through its 4 O and 6 Br, Ce2 shares faces with 6 Ce and 2 Sc, edges with 2 Ce, and corners with 6 Ce and 2 Sc. Through its 4 O and 4 Br, Sc shares faces with 6 Ce and 2 Sc, and corners with 8 Ce.", "The crystal's strongest bonds, judged by their lengths, formed layers before its relaxation, and now form a three-dimensional network. A bond that joins them, Ce–Br, has shortened from 4.66 to 3.67 Å.", "The formation energy is relative to fcc Ce, hcp Sc (ferromagnetic in r²SCAN+rVV10, unlike the real metal; the moments lower that metal by about 40 meV per Sc atom), O₂ molecules and solid Br₂.", "The magnetic order is undecided, since the states that were compared may fill their orbitals differently."]}, "run_times": {"relaxation_and_ground_state": ["The learned potential PET-MAD, first guess at the structure, which DFT may not use (12 atoms): 12 s on 4 vCPUs (AMD EPYC).", "r²SCAN+rVV10 single point, 6 runs (12 atoms): from 2.0 min (72 k-points, light settings) to 4.9 min (32 k-points, spin-polarised) on 4 vCPUs (Intel Xeon), summing to 21 min.", "r²SCAN+rVV10 single point, 16 runs (spin-polarised): from 61 s (24 atoms, 36 k-points, light settings) to 12 min (24 atoms, 96 k-points) on 16 vCPUs, summing to 54 min.", "r²SCAN+rVV10 relaxation, 7 runs (spin-polarised): from 85 s (12 atoms, 32 k-points, 4 steps) to 9.1 min (24 atoms, 36 k-points, 10 steps) on 16 vCPUs, summing to 35 min.", "r²SCAN+rVV10 single point, 3 runs (24 atoms, spin-polarised, light settings): from 80 s (48 k-points) to 2.0 min (72 k-points) on 16 vCPUs (Intel Xeon), summing to 4.8 min.", "r²SCAN+rVV10 single point with band energies, 2 runs (24 atoms, 96 k-points, spin-polarised): 9.3 min (bands at 22 k-points) and 12 min (bands at 84 k-points) on 16 vCPUs (Intel Xeon).", "Together these used 32 vCPU-hours."]}}